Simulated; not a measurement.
{"formula": "Ti5VPd4", "space_group": "P4/mmm", "property": "orbital make-up of the electronic states", "method": {"name": "r²SCAN, with Löwdin's projections of the states", "program": "our DFT code", "known_error": "In our tests on 61 crystals, our DFT code and VASP agreed within 0.05 eV on a centre and 1 point on a share nine times in ten, but another choice of orbitals often changes a share by 10 to 60% of itself, and typically moves a centre by 0.1 eV, or by 0.3 for an early metal's d and 0.7 for a metal's p."}, "notes": ["Our DFT code projects the states on free atoms' orbitals, made orthogonal by Löwdin's method, and our own script averages over energy, so counts and shares are approximate.", "A shell's centre is the mean energy of the middle 80% of its filled states, over all its element's atoms, and its marks are the means around their 10% and 90% points. Its count includes its share of the bonds, so a formally empty shell has one too.", "Energies are from the Fermi level, and states are counted down to −12 eV, or −17 for Ti 3d and V 3d. A shell may have gaps between its marks, so its centre is a mean and needn't be a level. Weight in a distant band can pull a mark far out, and the centre too.", "Densities of states are of both spins, and are converged to about 5%, except beside narrow peaks and in dips. Those at the Fermi level are averaged over about 0.1 eV, so beside a steep edge they take in its tail.", "The rest of the states lies in shells that aren't named, such as most elements' outer s, or in no orbital, as between the atoms. Most metals' empty p shells aren't projected on, so their neighbours' counts and shares take in part of that weight.", "The remaining notes are on the crystal's structure and ground state.", "r²SCAN can give a metal moments that are too large, or that the real one lacks, and can choose the wrong order."], "caution": "The crystal's structure or ground state is in some doubt; see the notes after the results.", "values": {"filled_shells": {"Ti 3d": {"electrons_per_atom": 2.8, "centre_eV": -1.7, "lower_mark_eV": -4.5, "upper_mark_eV": -0.2}, "V 3d": {"electrons_per_atom": 4.0, "centre_eV": -1.36, "lower_mark_eV": -2.7, "upper_mark_eV": -0.4}, "Pd 4d": {"electrons_per_atom": 9.2, "centre_eV": -3.86, "lower_mark_eV": -5.0, "upper_mark_eV": -2.3}}, "states_at_the_fermi_level_per_eV_per_atom": 0.87, "mean_states_per_eV_per_atom_in_ranges_from_the_fermi_level": {"−1.5 to 0 eV": 0.93, "−0.3 to 0 eV": 0.99, "0 to 0.3 eV": 0.83, "0 to 1.5 eV": 1.13}, "shares_at_the_fermi_level_percent": {"Ti 3d": 64, "Pd 4d": 12, "V 3d": 10, "the rest": 14}, "states_at_the_fermi_level_per_eV_per_atom_of_its_element": {"Ti 3d": 1.1, "V 3d": 0.9, "Pd 4d": 0.27}}, "structure": {"cell": {"a": 2.903, "c": 18.301}, "sites": [["Ti", "1a", 0, 0, 0], ["Ti", "2g", 0, 0, 0.2048], ["Ti", "2g", 0, 0, 0.4074], ["V", "1d", 0.5, 0.5, 0.5], ["Pd", "2h", 0.5, 0.5, 0.1013], ["Pd", "2h", 0.5, 0.5, 0.3086]], "relaxed_in": "r²SCAN", "starting_structure": "a calculated one from the Alexandria database"}, "ground_state": {"method": "r²SCAN", "program": "our DFT code", "energy_above_hull_meV_per_atom": 39, "magnetic_order": "ferrimagnetic", "kind_of_order_is_decided_in_this_method": false}, "notes_on_the_results": {"notes": ["Within 1.5 eV of the Fermi level the density of states, per eV and atom and averaged over about 0.1 eV, is highest (1.41) at +0.85 eV. Within 1.5 eV of the Fermi level it is lowest (0.73) at −1.10 eV.", "The remaining notes are on the crystal's structure and ground state.", "The magnetic order is undecided, since the lowest states are too close to rank with confidence."]}, "run_times": {"this_property": ["Our DFT code, r²SCAN single point with density of states (10 atoms, 432 k-points, 2,116-point k-mesh for the density of states, spin-polarised): 54 s on 16 vCPUs (AMD EPYC)."]}}